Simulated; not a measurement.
{"formula": "Ca3SnO", "space_group": "Pm-3m", "property": "relaxed structure and formation energy", "method": {"name": "r²SCAN", "program": "dft", "known_error": "On compounds other than oxides and halides in our tests, it missed measured formation enthalpies by 0.06 eV per atom and volumes by 1.6% on average."}, "notes": ["A learned potential took the relaxation's first steps, and DFT finished it. No distortion of lower symmetry was looked for, except any that an order of spins or orbitals brings, so the crystal may be unstable against one.", "The values with spin–orbit coupling rest on a further run, with no atom moved. All the others leave it out.", "The hull is built from a list of measured and predicted phases of these elements, in the same method. Most of those were relaxed by a learned potential and then loosely by DFT, which in a few left the potential's cell as it was.", "The formation energy is relative to fcc Ca, grey Sn and O₂ molecules.", "Our list of phases has no other structure of this formula, so none was compared.", "With spin–orbit coupling a gap in r²SCAN is usually too narrow, so it needn't be nearer the real one than the gap without."], "caution": "Some of these results are doubtful; see the notes after them.", "structure": {"cell": {"a": 4.817}, "sites": [["Ca", "3c", 0, 0.5, 0.5], ["Sn", "1a", 0, 0, 0], ["O", "1b", 0.5, 0.5, 0.5]], "relaxed_in": "r²SCAN", "before_relaxation": {"source": "a measured one from the Crystallography Open Database", "space_group": "Pm-3m", "cell": {"a": 4.834}, "sites": [["Ca", "3c", 0, 0.5, 0.5], ["Sn", "1a", 0, 0, 0], ["O", "1b", 0.5, 0.5, 0.5]]}}, "values": {"formation_energy_eV_per_atom": -1.807, "energy_above_hull_meV_per_atom": 0, "cohesive_energy_eV_per_atom": 4.28, "band_gap_eV": 0.14, "gap_is_direct": true, "least_direct_gap_eV": 0.14, "density_g_per_cm3": 3.79, "volume_Å3_per_atom": 22.35, "magnetic_order": "none", "formation_energy_with_spin_orbit_eV_per_atom": -1.808, "band_gap_with_spin_orbit_eV": 0.0, "dimensions_of_bonding": 3, "is_polar": false, "nearest_neighbours_Å": {"Ca–O": 2.41, "Ca–Sn": 3.41}, "neighbours": {"Ca": "2 O at 2.41 Å (180° apart), 8 Ca at 3.41 Å and 4 Sn at 3.41 Å", "Sn": "12 Ca at 3.41 Å [cuboctahedron]", "O": "6 Ca at 2.41 Å [OCa₆ octahedron]"}, "lowest_mixture_of_other_formulas": [{"formula": "Ca2Sn", "space_group": "Pnma", "share_of_atoms": 0.6, "formation_energy_eV_per_atom": -0.766, "structure_is_from": "the Materials Project"}, {"formula": "CaO", "space_group": "Fm-3m", "share_of_atoms": 0.4, "formation_energy_eV_per_atom": -3.219, "structure_is_from": "the Materials Project"}], "energy_above_that_mixture_meV_per_atom": -60}, "measured": ["Measured at an unlisted temperature: a = 4.834 Å (Widera and Schäfer, Materials Research Bulletin 15, 1805, 1980; COD 1525461). The relaxed volume is 1.1% smaller.", "Measured: volume 22.59 Å³/atom (diffraction)."], "notes_on_the_results": {"notes": ["With a gap as narrow as this crystal's, r²SCAN can put the wrong valley lowest, as it does in Ge.", "The relaxed crystal is itself among the listed phases, one from the Materials Project, and the Materials Project or the COD lists a sample in its space group.", "No moments survive from a start with parallel spins.", "The band gap is direct, at Γ.", "With spin–orbit coupling any gap is at most 0.02 eV.", "In r²SCAN, a gap as narrow as this crystal's is often half the real one, or less."]}, "run_times": {"relaxation_and_ground_state": ["r²SCAN single point, 5 runs (5 atoms): from 3 s (5×5×5 k-mesh, light settings) to 5 s (500 k-points) on 4 vCPUs (AMD EPYC), summing to 20 s.", "r²SCAN relaxation (5 atoms, 256 k-points, 4 steps): 8 s on 4 vCPUs (AMD EPYC).", "r²SCAN single point with band energies, 4 runs (5 atoms, 256 k-points): from 2 s (bands at 3 k-points) to 4 s (bands at 72 k-points) on 4 vCPUs (AMD EPYC), summing to 11 s.", "r²SCAN+SOC single point with band energies (5 atoms, 5×5×5 k-mesh, bands at 7 k-points): 13 s on 4 vCPUs (Intel Xeon 6975P-C).", "Together these used 3.5 vCPU-minutes."]}}